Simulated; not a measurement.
{"formula": "Ba5Sn2As6", "space_group": "Pbam", "property": "electric field gradients and quadrupole couplings", "method": {"name": "r²SCAN+rVV10", "program": "dft", "known_error": "In our tests on 74 crystals, 83 quadrupole couplings of various elements lay typically 10% from the measured ones, and within 25% four times in five, though small ones can be far off."}, "notes": ["The gradients are for atoms at rest. Vzz is the tensor's principal value of largest size. A coupling is the size of eQVzz/h, for the isotope's tabulated quadrupole moment Q (Stone, IAEA, INDC(NDS)-0833, 2021). A site's number counts its element's sites in the structure's order.", "Spin–orbit coupling is left out, which can move the gradients at and beside Sn. In our tests it moved some heavy elements' by next to nothing, and Bi's in Bi₂Se₃ by over half."], "caution": "Some of these results are doubtful; see the notes after them.", "structure": {"cell": {"a": 13.071, "b": 14.835, "c": 4.365}, "sites": [["Ba", "2a", 0, 0, 0], ["Ba", "4g", 0.1202, 0.2398, 0], ["Ba", "4g", 0.1261, 0.5694, 0], ["Sn", "4h", 0.2178, 0.8986, 0.5], ["As", "4g", 0.1392, 0.8102, 0], ["As", "4h", 0.0821, 0.3978, 0.5], ["As", "4h", 0.1744, 0.0722, 0.5]], "relaxed_in": "r²SCAN+rVV10", "starting_structure": "a guess, made by putting other elements into another crystal's structure, and relaxing or resizing it with learned potentials"}, "values": {"sites": {"Ba1": {"Vzz_1e21_V_per_m2": -5.0, "asymmetry": 0.94, "isotope": "137Ba", "quadrupole_coupling_size_MHz": 28.5, "highest_NQR_line_MHz": 16.2}, "Ba2": {"Vzz_1e21_V_per_m2": -3.98, "asymmetry": 0.09, "isotope": "137Ba", "quadrupole_coupling_size_MHz": 22.7, "highest_NQR_line_MHz": 11.4}, "Ba3": {"Vzz_1e21_V_per_m2": 2.52, "asymmetry": 0.25, "isotope": "137Ba", "quadrupole_coupling_size_MHz": 14.4, "highest_NQR_line_MHz": 7.27}, "Sn": {"Vzz_1e21_V_per_m2": -6.24, "asymmetry": 0.6}, "As1": {"Vzz_1e21_V_per_m2": -26.5, "asymmetry": 0.6, "Vzz_axis": "at 89° to its shortest bond (to Sn)", "isotope": "75As", "quadrupole_coupling_size_MHz": 199, "highest_NQR_line_MHz": 105}, "As2": {"Vzz_1e21_V_per_m2": 24.9, "asymmetry": 0.1, "Vzz_axis": "towards a neighbouring Sn", "isotope": "75As", "quadrupole_coupling_size_MHz": 188, "highest_NQR_line_MHz": 93.9}, "As3": {"Vzz_1e21_V_per_m2": 24.8, "asymmetry": 0.15, "Vzz_axis": "towards a neighbouring Sn", "isotope": "75As", "quadrupole_coupling_size_MHz": 186, "highest_NQR_line_MHz": 93.5}}}, "ground_state": {"method": "r²SCAN+rVV10", "program": "dft", "energy_above_hull_meV_per_atom": 0, "magnetic_order": "none"}, "notes_on_the_results": {"notes": ["By Löwdin's projections, As1's p orbital along the axis of Vzz holds 1.51 electrons, and the two across it 1.13 each on average; As2's p orbital along the axis of Vzz holds 1.05 electrons, and the two across it 1.42 each on average; As3's p orbital along the axis of Vzz holds 1.06 electrons, and the two across it 1.44 each on average. These counts move charge from anions to cations, so they compare only between sites with like neighbours, and to about 0.03 electron. In our tests such counts followed large changes of a gradient, but not always those of about 10%.", "Where the asymmetry is near 1, Vzz's sign and axis say little.", "The remaining notes are on the crystal's structure and ground state.", "The ground state's band edges weren't searched for again with spin–orbit coupling, so its gap with that may be too wide.", "In r²SCAN+rVV10, a gap as narrow as this crystal's is often half the real one, or less."]}, "run_times": {"this_property": ["r²SCAN+rVV10 single point with electric field gradients (26 atoms, 60 k-points): 32 s on 16 vCPUs (Intel Xeon).", "r²SCAN+rVV10 single point (26 atoms, 60 k-points): 49 s on 16 vCPUs (Intel Xeon).", "Together these used 22 vCPU-minutes."]}}